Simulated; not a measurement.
{"title": "H₂ adding across the Si–N back bond (to *NH) of (*N)₂(*NH)SiF, on β-Si₃N₄(0001) with 6.0 NH₂ and 6.0 NH per nm²", "sort": "addition across a back bond", "process": "chemical etching, by neutral molecules or atoms in a vacuum, with no ions, light or solvent", "equation": "(*N)₂(*NH)SiF + H₂(g) → (*N)₂SiHF···*NH₂", "notation": "A star marks an atom that is bound to the rest of the solid, a dot a dangling bond, and (g) one molecule or atom in the gas.", "surface": "β-Si₃N₄(0001) with 6.0 NH₂ and 6.0 NH per nm². On the reacting Si atom, F took the place of NH₂.", "molecules": ["H₂, hydrogen"], "series": [{"series": "A molecule breaks one of a surface atom's bonds (the proton's relay: none; the surface: β-Si₃N₄(0001) with 6.0 NH₂ and 6.0 NH per nm²; the site: 1; the bond: to *NH (a back bond); the atom's end groups: F; the atom's bonds to the solid: 3)", "what_changes": "the etchant", "here": "H₂"}, {"series": "A molecule breaks one of a surface atom's bonds (the etchant: H₂; the proton's relay: none; the atom's end groups: F; the atom's bonds to the solid: 3; the kind of bond: one to the solid)", "what_changes": "the surface and its site", "here": "β-Si₃N₄(0001) with 6.0 NH₂ and 6.0 NH per nm²; site 1; (*N)₂(*NH)SiF; bond to *NH (a back bond)"}, {"series": "A molecule breaks one of a surface atom's bonds (the etchant: H₂; the proton's relay: none; the surface: β-Si₃N₄(0001) with 6.0 NH₂ and 6.0 NH per nm²; the site: 1; the atom's end groups at first: F; the kind of bond: one to the solid; the earlier steps' gas: HF)", "what_changes": "the number of earlier steps on that atom", "here": "0, (*N)₂(*NH)SiF, bond to *NH (a back bond)"}], "method": {"slab": "The slab was cut from the bulk crystal, with five atomic planes. Its lowest layers are held at the bulk's places, and their cut bonds are capped with H. Its top was annealed with the learned potential PET-MAD-S 1.6, and r²SCAN+rVV10 then chose among several forms. For this record DFT relaxed all but the 60 held atoms of the slab's 157 (Si₄₅N₆₈H₄₃F), in a periodic cell of 13.16 by 13.16 Å at 120° (1.50 nm²) that is 22.5 Å high.", "dft": "Plane-wave PAW DFT, with a cutoff of 570 eV (around which the plane waves fade out), the Γ point alone, Gaussian smearing of 0.01 eV and a dipole correction. Each gas is one molecule in a box, at the same cutoff. Structures were converged on r²SCAN+rVV10's own forces, to 0.03 eV/Å unless a doubt says otherwise, by our optimiser, in which a learned potential only chooses the next point. Each energy is then a single point with a search for lower electronic states, magnetic ones included. The values in HSE06-D3(BJ), rev-vdW-DF2, RPBE and ωB97M-V are such single points on r²SCAN+rVV10's structures, and not those methods' own minima or saddles. RPBE has no dispersion term, so can put a state that dispersion binds, as it does a large adsorbed molecule, far too high.", "search": "Paths were searched with the potential PET-MAD (PET-MAD-S 1.6, learned from r²SCAN without spin), with D3(BJ) added. From 1 choice of reacting atoms it relaxed 174 poses with the bonds half made, tried to climb from 3 of them to saddles, and drove the bonds from 16 other starts, and found 19 paths, repeats included. 3 of the lowest paths were then tried in DFT. The record gives one that runs downhill from the gas if there is one, and otherwise the lowest, preferring those without side reactions. Each saddle has a negative curvature in DFT, and was followed down on both sides. A lower path, or another reaction altogether, may exist. Any barrier between the gas and the path's start wasn't searched for in DFT. Beside those counts, a second search from 22 new starts, with another learned potential, offered DFT one further path.", "clusters": "A value “on a cluster” is the slab's in ωB97M-V, plus the named method's less ωB97M-V's on H10FN3Si2, which is cut from each structure around the reacting atoms, with H on its 7 cut bonds. A gas is its own cluster. Those runs are the DFT code's, all-electron and scalar-relativistic, with the functionals in x2c-TZVPPall with added diffuse functions, and with no counterpoise correction. CCSD(T) is on restricted Hartree–Fock orbitals, with a frozen core and frozen natural orbitals, in x2c-TZVPPall, and MP2 adds the step to x2c-QZVPPall with diffuse functions, without extrapolating. Whatever the cluster leaves out, such as most of a molecule's binding by dispersion, stays the hybrid's. As a test of the cut, the change from r²SCAN+rVV10 to ωB97M-V in the barrier differs by 0.01 eV between cluster and slab, or 0% of that value. The lowest product has a cluster of its own, around its reacting atoms and any other changed bonds, which is cut from the surface before the step too. No test of that cut is given.", "zero_point_terms": "They are harmonic, from the vibrations of 9 atoms at and around the reacting bonds, with all the others held.", "warnings": "The optimiser's points go through the program's interface for dynamics, which can warn of a trajectory's energy whenever the search jumps to an unrelated structure. A real change of electronic state at a given structure shows against its single point, and is then listed as a doubt."}, "known_errors": ["Where 17 saddles from the same search were set against experiments, mostly for small molecules on silicon and metals, r²SCAN+rVV10's energy from the gas was off by 0.38 eV on average (70% of their mean size), and too low in 16. Against seven measured activation energies of eliminations from silanes, halodisilanes and germanes in the gas, r²SCAN+rVV10 with zero-point terms was off by 0.18 eV on average (8%), and missed our mark on the changes between like reactions (0.28 eV off, or about 100% of their mean size). On those molecules ωB97M-V (7%) and CCSD(T) (5%) met our marks. The highest step of one atom's removal didn't predict the measured activation energies of eight whole etches of Si and SiO₂, and missed our mark. Three of those, all by halogens or their atoms, had a stage for which no path to a stable product was found, and the other five were off by 0.8 eV on average (about 80%).", "In a random 44 steps with a whole barrier, a harder search from another seed moved that by a mean 0.04 eV (3%), and lowered no highest saddle by over 0.05 eV, but in two it found only a barrier 0.3 or 0.5 eV (5 or 48%) higher. Of eight with a partial or stray path, it lowered one by 1.05 eV (75% of those barriers' mean). Of 11 with no barrier, it gave a saddle in one. ", "Energies are electronic ones, extrapolated to no smearing, with no zero-point, thermal or entropy terms and no spin–orbit coupling. They hold for this slab and coverage, and the slab's size wasn't varied for this case."], "doubts": ["The crystal's own narrow channels run straight through the slab, to its held back."], "reacting_bonds": {"mechanism_searched": "The reacting Si atom gains H, and its N gains H. The learned potential found no product in which those two stay apart, so they may keep a dative bond (···).", "site_and_mechanism": "directly", "bonds_to_form": ["Si85–H158", "N99–H159"], "bonds_to_break": ["H158–H159"], "bonds_free_to_break_or_stay": ["Si85–N99"]}, "outcome": "One saddle was found on the path.", "values": [{"quantity": "barrier", "definition": "The energy of the saddle less that of the path's start.", "eV": {"r²SCAN+rVV10": 2.65, "CCSD(T) on a cluster": 2.9, "HSE06-D3(BJ)": 2.61, "rev-vdW-DF2": 2.62, "RPBE": 2.85, "ωB97M-V": 2.79}, "agreement": "The slab's 4 methods with dispersion span 0.18 eV, or 7% of r²SCAN+rVV10's value.", "zero_point_term_to_add_eV": {"r²SCAN+rVV10": 0.04}}, {"quantity": "saddle's energy from the gas", "definition": "The energy of the saddle less that of the reactants apart. It's negative where the saddle lies below the gas's level.", "eV": {"r²SCAN+rVV10": 2.61, "CCSD(T) on a cluster": 2.86, "HSE06-D3(BJ)": 2.56, "rev-vdW-DF2": 2.59, "RPBE": 2.87, "ωB97M-V": 2.75}, "agreement": "The slab's 4 methods with dispersion agree on the sign, and span 0.19 eV, or 7% of r²SCAN+rVV10's value. RPBE, without dispersion, has the same sign as r²SCAN+rVV10.", "zero_point_term_to_add_eV": {"r²SCAN+rVV10": 0.1}}, {"quantity": "reverse barrier", "definition": "The energy of the saddle less that of the path's end.", "eV": {"r²SCAN+rVV10": 0.88, "CCSD(T) on a cluster": 1.0, "HSE06-D3(BJ)": 0.91, "rev-vdW-DF2": 0.89, "RPBE": 0.9, "ωB97M-V": 0.96}, "agreement": "The slab's 4 methods with dispersion span 0.08 eV, or 9% of r²SCAN+rVV10's value.", "zero_point_term_to_add_eV": {"r²SCAN+rVV10": -0.17}}, {"quantity": "adsorption energy", "definition": "The energy of the path's start less that of the reactants apart. It's negative where the gas binds, before it reacts. Only places near the reacting sites were searched.", "eV": {"r²SCAN+rVV10": -0.03, "CCSD(T) on a cluster": -0.04, "HSE06-D3(BJ)": -0.06, "rev-vdW-DF2": -0.03, "RPBE": 0.02, "ωB97M-V": -0.04}, "agreement": "The slab's 4 methods with dispersion agree on the sign, and span 0.03 eV.", "zero_point_term_to_add_eV": {"r²SCAN+rVV10": 0.06}}, {"quantity": "reaction energy", "definition": "The energy of the path's end less that of the reactants apart. It's negative where the step releases energy. The product is the minimum in which this path ends, and may not be the lowest.", "eV": {"r²SCAN+rVV10": 1.73, "CCSD(T) on a cluster": 1.86, "HSE06-D3(BJ)": 1.65, "rev-vdW-DF2": 1.7, "RPBE": 1.97, "ωB97M-V": 1.79}, "agreement": "The slab's 4 methods with dispersion agree on the sign, and span 0.14 eV, or 8% of r²SCAN+rVV10's value. RPBE, without dispersion, has the same sign as r²SCAN+rVV10.", "zero_point_term_to_add_eV": {"r²SCAN+rVV10": 0.27}}, {"quantity": "reaction energy to the lowest product found", "definition": "The same equation's energy, to the lowest product found, which another step's search on this surface had reached in another program, and DFT relaxed again here. No path to that product was calculated. This case's series take this value. Its route or site: directly. In it Si85 is bonded to H158, F157, N94, N79 and N99; N99 is bonded to H132, H159, Si72 and Si85; H158 is bonded to Si85; H159 is bonded to N99.", "eV": {"r²SCAN+rVV10": 1.55, "CCSD(T) on a cluster": 1.68, "HSE06-D3(BJ)": 1.44, "rev-vdW-DF2": 1.48, "RPBE": 1.68, "ωB97M-V": 1.61}, "agreement": "The slab's 4 methods with dispersion agree on the sign, and span 0.17 eV, or 11% of r²SCAN+rVV10's value. RPBE, without dispersion, has the same sign as r²SCAN+rVV10."}], "rate_constants": {"about": "log₁₀ of rates in s⁻¹ over one saddle at one site, by harmonic transition-state theory. Each takes its method's energies, and r²SCAN+rVV10's quantum vibrations of the atoms that the zero-point terms cover, with those under 50 cm⁻¹ raised to that. The spread is that of the methods with dispersion. It isn't the whole error, since tunnelling, other paths, anharmonic motion and the other atoms' entropy are left out. None is given where a barrier is too low for the theory, or from a molecule that the method binds by under 3kT. They haven't been checked against measurements, and aren't rates of growth or etching.", "tables": [{"of": "From the gas over the saddle. It's for a free site and an ideal gas at 1 Torr, and holds while adsorbed molecules mostly desorb again. None is given where they would mostly fill the site.", "rates": [{"celsius": 25, "log10_per_second": {"r²SCAN+rVV10": -41.0, "CCSD(T) on a cluster": -45.2, "HSE06-D3(BJ)": -40.1, "rev-vdW-DF2": -40.7, "RPBE": -45.5, "ωB97M-V": -43.3}, "spread_in_decades": 5.1}, {"celsius": 250, "log10_per_second": {"r²SCAN+rVV10": -21.8, "CCSD(T) on a cluster": -24.2, "HSE06-D3(BJ)": -21.3, "rev-vdW-DF2": -21.6, "RPBE": -24.3, "ωB97M-V": -23.1}, "spread_in_decades": 2.9}, {"celsius": 600, "log10_per_second": {"r²SCAN+rVV10": -11.6, "CCSD(T) on a cluster": -13.0, "HSE06-D3(BJ)": -11.3, "rev-vdW-DF2": -11.5, "RPBE": -13.1, "ωB97M-V": -12.4}, "spread_in_decades": 1.7}]}, {"of": "Backwards from the path's end over the saddle.", "rates": [{"celsius": 25, "log10_per_second": {"r²SCAN+rVV10": 0.9, "CCSD(T) on a cluster": -1.1, "HSE06-D3(BJ)": 0.4, "rev-vdW-DF2": 0.7, "RPBE": 0.5, "ωB97M-V": -0.5}, "spread_in_decades": 2.0}, {"celsius": 250, "log10_per_second": {"r²SCAN+rVV10": 6.3, "CCSD(T) on a cluster": 5.1, "HSE06-D3(BJ)": 6.0, "rev-vdW-DF2": 6.1, "RPBE": 6.0, "ωB97M-V": 5.5}, "spread_in_decades": 1.2}, {"celsius": 600, "log10_per_second": {"r²SCAN+rVV10": 9.2, "CCSD(T) on a cluster": 8.5, "HSE06-D3(BJ)": 9.0, "rev-vdW-DF2": 9.1, "RPBE": 9.0, "ωB97M-V": 8.7}, "spread_in_decades": 0.7}]}]}, "states": {"about": "All of these are r²SCAN+rVV10's, unless a key names another method. An atom's number is its place in the cell, and a bonded neighbour is any atom within about 1.3 times the sum of the covalent radii, which at a saddle can be a mere contact. Energies count from the surface before the step, with any arriving gas far away. An imaginary wavenumber is from DFT's curvature along a direction that the optimiser's model gave, so its size is a lower limit. Stiff vibrations are the harmonic ones above 1300 cm⁻¹, of the atoms around the reacting bonds alone. A slab's gap and edges are those of the whole thin slab at its k-points, surface states and underside included, so they aren't the material's own. Where a molecule has no bound empty level, its LUMO is a state of its box. The dipole is the whole cell's, and is positive where its positive end is on top.", "in_order": [{"state": "the surface before the step", "is": "a minimum", "lengths_Å": {"Si85–N99": 1.7}, "stiff_vibrations_per_cm": [3405], "bonded_neighbours_Å": {"Si85": "F157 1.61, N99 1.70, N94 1.71, N79 1.72", "N99": "H132 1.02, Si85 1.70, Si72 1.72"}, "bader_charges_e": {"Si85": 3.26, "N99": -2.03}, "gap_eV": {"r²SCAN+rVV10": 3.89, "HSE06-D3(BJ)": 4.37}, "band_edges_from_the_vacuum_eV": {"r²SCAN+rVV10": {"highest_filled": -4.42, "lowest_empty": -0.54}, "HSE06-D3(BJ)": {"highest_filled": -5.02, "lowest_empty": -0.65}}, "dipole_e_Å": 0.61, "angles_deg": {"Si85–N99–Si72": 126}}, {"state": "the arriving gas", "is": "a molecule of H₂", "lengths_Å": {"H158–H159": 0.74}, "stiff_vibrations_per_cm": [4432], "bonded_neighbours_Å": {"H158": "H159 0.74", "H159": "H158 0.74"}, "bader_charges_e": {"H158": 0.0, "H159": 0.0}, "homo_lumo_gap_eV": {"r²SCAN+rVV10": 10.91, "HSE06-D3(BJ)": 11.49}}, {"state": "the path's start", "is": "a minimum", "energy_eV": -0.03, "lengths_Å": {"Si85–H158": 4.51, "N99–H159": 3.89, "H158–H159": 0.74, "Si85–N99": 1.7}, "stiff_vibrations_per_cm": [3401, 4390], "bonded_neighbours_Å": {"Si85": "F157 1.62, N99 1.70, N94 1.71, N79 1.71", "N99": "H132 1.02, Si85 1.70, Si72 1.72", "H158": "H159 0.74", "H159": "H158 0.74"}, "bader_charges_e": {"Si85": 3.26, "N99": -2.03, "H158": -0.03, "H159": 0.02, "sum over the atoms from the gas": 0.0}, "gap_eV": {"r²SCAN+rVV10": 4.01, "HSE06-D3(BJ)": 4.49}, "dipole_e_Å": 0.52}, {"state": "the saddle", "is": "a saddle", "energy_eV": 2.61, "lengths_Å": {"Si85–H158": 1.87, "N99–H159": 1.19, "H158–H159": 1.11, "Si85–N99": 1.84}, "angles_deg": {"H159–H158–Si85": 72, "N99–Si85–H158": 72, "H158–H159–N99": 145, "Si85–N99–H159": 71}, "imaginary_wavenumber_per_cm": 1197, "stiff_vibrations_per_cm": [1479, 1686, 1931, 3293], "bonded_neighbours_Å": {"Si85": "F157 1.65, N79 1.73, N94 1.74, N99 1.84, H159 1.85, H158 1.87", "N99": "H132 1.03, H159 1.19, Si72 1.75, Si85 1.84", "H158": "Si85 1.87", "H159": "N99 1.19, Si85 1.85"}, "bader_charges_e": {"Si85": 3.22, "N99": -1.88, "H158": -0.55, "H159": 0.39, "sum over the atoms from the gas": -0.17}, "gap_eV": {"r²SCAN+rVV10": 4.01, "HSE06-D3(BJ)": 4.5}, "dipole_e_Å": 0.46}, {"state": "the path's end", "is": "a minimum", "energy_eV": 1.73, "lengths_Å": {"Si85–H158": 1.51, "N99–H159": 1.04, "H158–H159": 1.99, "Si85–N99": 1.95}, "stiff_vibrations_per_cm": [1351, 1644, 1977, 3027, 3178], "bonded_neighbours_Å": {"Si85": "H158 1.51, F157 1.72, N94 1.76, N79 1.80, N99 1.95", "N99": "H132 1.03, H159 1.04, Si72 1.75, Si85 1.95", "H158": "Si85 1.51", "H159": "N99 1.04"}, "bader_charges_e": {"Si85": 3.17, "N99": -1.76, "H158": -0.71, "H159": 0.46, "sum over the atoms from the gas": -0.25}, "gap_eV": {"r²SCAN+rVV10": 3.85, "HSE06-D3(BJ)": 4.36}, "dipole_e_Å": 0.56}]}, "structures": {"about": "Positions in Å of the reacting groups and the atoms that hold them, with the vacuum along +z. The minima and saddles are r²SCAN+rVV10's. The slab is periodic in its plane, so two bonded atoms may be printed a cell apart.", "the path's start": "Si72 -1.16 2.40 11.56; N79 1.98 1.40 11.54; Si85 1.54 2.25 12.96; N94 2.19 3.81 13.17; N99 -0.15 2.40 12.95; H132 -0.48 3.09 13.63; F157 2.03 1.41 14.25; H158 0.38 0.10 16.75; H159 0.73 0.40 16.17", "the saddle": "Si72 -1.20 2.45 11.52; N79 1.95 1.36 11.58; Si85 1.59 2.11 13.09; N94 2.17 3.75 13.17; N99 -0.20 2.51 12.95; H132 -0.51 3.23 13.61; F157 2.56 1.52 14.30; H158 0.63 0.71 13.88; H159 -0.09 1.46 13.50", "the path's end": "Si72 -1.21 2.44 11.48; N79 1.91 1.37 11.63; Si85 1.65 2.07 13.27; N94 2.22 3.73 13.22; N99 -0.23 2.48 12.92; H132 -0.40 3.34 13.45; F157 2.96 1.24 13.99; H158 1.01 1.65 14.57; H159 -0.70 1.80 13.55"}, "run_times": ["r²SCAN+rVV10 relaxation, with the learned potential PET-MAD choosing the steps, 6 runs (157 to 159 atoms): 40 to 207 s each on 16 vCPUs (AMD EPYC, AMD EPYC 9755, Intel Xeon, Intel Xeon 6975P-C, Intel Xeon Platinum 8259CL).", "r²SCAN+rVV10 single point, with a search for lower electronic states, 9 runs (157 to 159 atoms): 48 to 174 s each on 16 vCPUs (AMD EPYC, Intel Xeon).", "search for the lowest product with the learned potential PET-MAD and D3(BJ) (159 atoms): 552 s on 16 vCPUs (AMD EPYC).", "search for the step's paths with the learned potential PET-MAD and D3(BJ) (159 atoms): 3,390 s on 16 vCPUs (AMD EPYC).", "starts for a second search with the learned potential PET-MAD and D3(BJ) (159 atoms): 356 s on 8 vCPUs (AMD EPYC).", "searches for saddles and their ends with a learned potential, and not DFT (159 atoms): 39 s on one shared H100.", "single points on a second search's paths with the learned potential PET-MAD and D3(BJ) (159 atoms): 73 s on 4 vCPUs (Intel Xeon).", "r²SCAN+rVV10 relaxation of a molecule in the DFT code, with the learned potential PET-MAD choosing the steps (2 atoms): 14 s on 8 vCPUs (AMD EPYC).", "r²SCAN+rVV10 single point of a molecule in the DFT code, with a search for lower electronic states (2 atoms): 18 s on 8 vCPUs (AMD EPYC).", "r²SCAN+rVV10 search for saddles and their ends in the DFT code, with the learned potential PET-MAD choosing the steps (159 atoms): 1,669 s on 16 vCPUs (Intel Xeon 6975P-C).", "rev-vdW-DF2 single point, with a search for lower electronic states, 2 runs (157 to 159 atoms): 30 to 48 s each on 16 vCPUs (AMD EPYC, Intel Xeon 6975P-C).", "RPBE single point, with a search for lower electronic states, 2 runs (157 to 159 atoms): 21 to 32 s each on 16 vCPUs (AMD EPYC, Intel Xeon 6975P-C).", "HSE06-D3(BJ) single point, with a search for lower electronic states (159 atoms): 15 s on one H100.", "ωB97M-V single point, with a search for lower electronic states, 2 runs (157 to 159 atoms): 28 to 29 s each on one H100.", "rev-vdW-DF2 single point of a molecule in the DFT code, with a search for lower electronic states (2 atoms): 11 s on 8 vCPUs (AMD EPYC).", "RPBE single point of a molecule in the DFT code, with a search for lower electronic states (2 atoms): 5 s on 8 vCPUs (AMD EPYC).", "HSE06-D3(BJ) single point of a molecule in the DFT code, with a search for lower electronic states (2 atoms): 10 s on 8 vCPUs (AMD EPYC).", "ωB97M-V single point of a molecule in the DFT code, with a search for lower electronic states (2 atoms): 30 s on 8 vCPUs (AMD EPYC).", "HSE06-D3(BJ) single point, with a search for lower electronic states (157 atoms): 16 s on one H200.", "rev-vdW-DF2 single points on 3 structures in the DFT code, with a search for lower electronic states (159 atoms): 95 s on 16 vCPUs (AMD EPYC).", "RPBE single points on 3 structures in the DFT code, with a search for lower electronic states (159 atoms): 253 s on 16 vCPUs (Intel Xeon).", "HSE06-D3(BJ) single points on 3 structures in the DFT code, with a search for lower electronic states (159 atoms): 675 s on 16 vCPUs (AMD EPYC).", "ωB97M-V single points on 3 structures in the DFT code, with a search for lower electronic states (159 atoms): 3,371 s on 16 vCPUs (Intel Xeon).", "r²SCAN+rVV10 force constants by finite differences in the DFT code, 4 runs (157 to 159 atoms): 254 to 1,143 s each on 16 vCPUs (AMD EPYC, AMD EPYC 9755, Intel Xeon, Intel Xeon 6975P-C).", "r²SCAN+rVV10 force constants by finite differences in the DFT code (2 atoms): 22 s on 8 vCPUs (AMD EPYC).", "single points of a molecule or a capped cluster in HSE06-D3(BJ), ωB97M-V, r²SCAN+rVV10, in a triple-zeta basis, in the DFT code, 6 runs (2 to 16 atoms): 4 to 29 s each on 8 vCPUs (AMD EPYC, Intel Xeon).", "CCSD(T) of a molecule or a capped cluster in a triple-zeta basis, with MP2 in a quadruple-zeta one, in the DFT code, 5 runs (14 to 16 atoms): 24 to 257 s each on 16 vCPUs (AMD EPYC, Intel Xeon).", "CCSD(T) of a molecule or a capped cluster in a triple-zeta basis, with MP2 in a quadruple-zeta one, in the DFT code (2 atoms): 4 s on 8 vCPUs (AMD EPYC)."]}